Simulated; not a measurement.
{"formula": "Cs2KInBi2", "space_group": "Ibam", "property": "refractive index and optical absorption", "method": {"name": "r²SCAN+rVV10 by independent particles, moved to HSE06's gap, without excitons, local fields, phonons or spin–orbit coupling", "program": "dft", "known_error": "In our test on PbTe, whose gap spin–orbit coupling nearly closes, this method falsely made it a solar cell of 28% efficiency."}, "notes": ["If p, d or f levels of Bi form a band edge, spin–orbit coupling mixes them, which can shrink the spread between polarisations.", "The onsets share the error of HSE06's gap. In our tests on 56 compounds of Tl, Pb or Bi, HSE06 without spin–orbit coupling missed the measured gap by 0.5 eV on average, and was usually too wide.", "The remaining notes are on the crystal's structure and ground state.", "The ground state's two gaps alone don't show whether spin–orbit coupling has inverted the bands.", "Without spin–orbit coupling, the gap in r²SCAN+rVV10 of a compound of Pb, Bi or Po can be far wider than the real one, as it is in PbTe and Bi₂Te₃.", "With spin–orbit coupling a gap in r²SCAN+rVV10 is usually too narrow, unless the bands are inverted, so it needn't be nearer the real one than the gap without."], "caution": "Some of these results are doubtful; see the notes after them.", "structure": {"cell": {"a": 8.065, "b": 17.031, "c": 7.708}, "sites": [["Cs", "8j", 0.2529, 0.3309, 0], ["K", "4a", 0, 0, 0.25], ["In", "4b", 0.5, 0, 0.25], ["Bi", "8j", 0.1985, 0.5979, 0]], "relaxed_in": "r²SCAN+rVV10", "starting_structure": "a calculated one from the Alexandria database"}, "values": {"refractive_index_at_long_wavelengths": 3.0, "electronic_permittivity": 9.01, "refractive_index_at_589_nm": 3.45, "refractive_index_at_589_nm_by_polarisation": {"along a": 3.33, "along b": 3.18, "along c": 3.81}, "birefringence_at_long_wavelengths": 0.222, "birefringence_at_589_nm": 0.623, "abbe_number": null, "onset_of_direct_absorption_at_1_per_μm_eV": 1.03, "onset_above_band_gap_eV": 0.19, "onset_of_direct_absorption_at_10_per_μm_eV": 1.65, "direct_absorption_at_589_nm_per_μm": 20, "efficiency_of_an_ideal_solar_cell_0.5_μm_thick_by_direct_absorption_percent": 24.3}, "ground_state": {"method": "r²SCAN+rVV10", "program": "dft", "energy_above_hull_meV_per_atom": 0, "magnetic_order": "none"}, "notes_on_the_results": {"notes": ["Spin–orbit coupling takes much of HSE06's gap, so this spectrum, which lacks it, may be far from the real one.", "Every transition is moved up by 0.17 eV, which makes the least direct gap 0.90 eV, as in HSE06. The band gap in HSE06 is 0.83 eV, and without phonons nothing is absorbed between the two.", "The transition across r²SCAN+rVV10's least direct gap, at Γ, is allowed: its Kane energy 2|p|²/m is 2.07 eV, as a mean over polarisations (6.2 along a, 0.00 along b and 0.00 along c). Another strong transition lies only 0.14 eV higher, and isn't counted.", "Some polarisation reaches 1 per μm at 0.92 eV, and at 1.08 eV all of them do, a spread of 0.16 eV. By axis, it is first reached at 0.92 eV along a, 1.08 eV along b and 1.05 eV along c.", "Up to 8 eV, the mean ε₂, smoothed by 0.1 eV, has a peak of 14 at 3.1 eV.", "Light of 589 nm lies above the direct gap, so the index there is the real part of a complex one, which we haven't tested and which can change fast with the wavelength. The mean index rises by 0.0998 from 656 to 486 nm, for an Abbe number of 24.6, which doesn't count, since the crystal absorbs at or near those wavelengths.", "Sunlight (AM1.5G) offers 52.7 mA/cm² above the band gap of 0.83 eV, of which a film 500 nm thick on a mirror, with no reflection at its front, absorbs 48.1 by direct transitions. With only the radiative loss of a perfect absorber with that gap, a film's efficiency would be 24.3%.", "Spin–orbit coupling, which is left out, narrows the least direct gap by 0.53 eV, and may move the onsets by as much. A solar cell's efficiency could be far from this one.", "Spin–orbit coupling may invert these bands, which would make this spectrum's edge false."]}, "run_times": {"this_property": ["HSE06 single point with band energies (12 atoms, 32 k-points, bands at 6 k-points): 55 s on 32 vCPUs (Intel Xeon).", "r²SCAN+rVV10 single point with independent-particle optics (12 atoms, 64 k-points, 157 bands, k·p interpolation between the k-points): 3.4 min on 4 vCPUs (Intel Xeon).", "r²SCAN+rVV10 single point with independent-particle optics (12 atoms, 64 k-points, 1 k-point for the optics, 23 empty bands): 52 s on 4 vCPUs (AMD EPYC).", "Together these used 46 vCPU-minutes."]}}